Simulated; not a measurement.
{"formula": "Cs2Pd3S4", "space_group": "Fmmm", "property": "infrared spectrum", "method": {"name": "r²SCAN+rVV10, from the harmonic vibrations at Γ and the Born charges, with the response to a field in r²SCAN", "program": "dft", "known_error": "In our tests of r²SCAN on 200 measured infrared and Raman lines of 41 crystals, half of the frequencies were within 1.6% and nine in ten within 7%, soft ones worst, but no intensity was compared with a measurement."}, "notes": ["Only a few kinds of bond are examined in naming a mode's motion, so it may also stretch others.", "The lines are at their harmonic, transverse frequencies. Stability away from Γ wasn't calculated. Intensities are areas, averaged over directions and for a mole of the formula as it's written. A relative one has the largest as 100, and is null where symmetry forbids the line. Brackets give the direction of the field that is absorbed. Only the main shares of the kinetic energy are given.", "The remaining notes are on the crystal's structure and ground state.", "The gap in r²SCAN+rVV10 is typically 20 to 30% too narrow, by our tests."], "caution": "Some of these results are doubtful; see the notes after them.", "values": {"infrared_active_lines": 13, "strongest_line_cm-1": 297, "its_intensity_km_per_mol": 187, "total_intensity_km_per_mol": 628, "highest_polar_longitudinal_frequency_cm-1": 315, "lines": [{"frequency_cm-1": 55, "symmetry": "B3g", "relative_intensity": null, "raman_active": true, "kinetic_energy": "Cs 100%"}, {"frequency_cm-1": 64, "symmetry": "B1u (∥ c)", "relative_intensity": 25, "raman_active": false, "kinetic_energy": "Cs 62%, Pd 27%"}, {"frequency_cm-1": 66, "symmetry": "B3u (∥ a)", "relative_intensity": 23, "raman_active": false, "kinetic_energy": "Cs 63%, Pd 27%"}, {"frequency_cm-1": 68, "symmetry": "Ag", "relative_intensity": null, "raman_active": true, "kinetic_energy": "Cs 100%"}, {"frequency_cm-1": 69, "symmetry": "B2g", "relative_intensity": null, "raman_active": true, "kinetic_energy": "Cs 100%"}, {"frequency_cm-1": 75, "symmetry": "B2u (∥ b)", "relative_intensity": 28, "raman_active": false, "kinetic_energy": "Cs 63%, Pd 28%"}, {"frequency_cm-1": 92, "symmetry": "B3u (∥ a)", "relative_intensity": 0, "raman_active": false, "kinetic_energy": "Pd 100%"}, {"frequency_cm-1": 130, "symmetry": "B1u (∥ c)", "relative_intensity": 0, "raman_active": false, "kinetic_energy": "Pd 70%, S 30%"}, {"frequency_cm-1": 131, "symmetry": "Au", "relative_intensity": null, "raman_active": false, "kinetic_energy": "Pd 70%, S 30%"}, {"frequency_cm-1": 148, "symmetry": "B3u (∥ a)", "relative_intensity": 0, "raman_active": false, "kinetic_energy": "Pd 86%"}, {"frequency_cm-1": 149, "symmetry": "B2u (∥ b)", "relative_intensity": 0, "raman_active": false, "kinetic_energy": "Pd 86%"}, {"frequency_cm-1": 195, "symmetry": "B2u (∥ b)", "relative_intensity": 0, "raman_active": false, "kinetic_energy": "Pd 64%, S 36%"}, {"frequency_cm-1": 243, "symmetry": "B2g", "relative_intensity": null, "raman_active": true, "kinetic_energy": "S 100%", "motion": "stretches Pd–S"}, {"frequency_cm-1": 246, "symmetry": "B3g", "relative_intensity": null, "raman_active": true, "kinetic_energy": "S 100%", "motion": "stretches Pd–S"}, {"frequency_cm-1": 259, "symmetry": "Au", "relative_intensity": null, "raman_active": false, "kinetic_energy": "S 70%, Pd 30%", "motion": "stretches Pd–S"}, {"frequency_cm-1": 262, "symmetry": "B1u (∥ c)", "relative_intensity": 0, "raman_active": false, "kinetic_energy": "S 70%, Pd 30%", "motion": "stretches Pd–S"}, {"frequency_cm-1": 278, "symmetry": "B1g", "relative_intensity": null, "raman_active": true, "kinetic_energy": "S 100%", "motion": "stretches Pd–S"}, {"frequency_cm-1": 282, "symmetry": "Ag", "relative_intensity": null, "raman_active": true, "kinetic_energy": "S 100%", "motion": "stretches Pd–S"}, {"frequency_cm-1": 286, "symmetry": "B3g", "relative_intensity": null, "raman_active": true, "kinetic_energy": "S 100%", "motion": "stretches Pd–S"}, {"frequency_cm-1": 291, "symmetry": "B1u (∥ c)", "relative_intensity": 68, "raman_active": false, "kinetic_energy": "S 72%, Pd 28%", "motion": "stretches Pd–S"}, {"frequency_cm-1": 297, "symmetry": "B2u (∥ b)", "relative_intensity": 100, "raman_active": false, "kinetic_energy": "S 59%, Pd 40%", "motion": "stretches Pd–S"}, {"frequency_cm-1": 297, "symmetry": "B3u (∥ a)", "relative_intensity": 92, "raman_active": false, "kinetic_energy": "S 58%, Pd 42%", "motion": "stretches Pd–S"}, {"frequency_cm-1": 315, "symmetry": "B2u (∥ b)", "relative_intensity": 0, "raman_active": false, "kinetic_energy": "S 63%, Pd 37%", "motion": "stretches Pd–S"}, {"frequency_cm-1": 358, "symmetry": "Ag", "relative_intensity": null, "raman_active": true, "kinetic_energy": "S 100%", "motion": "stretches Pd–S"}]}, "structure": {"cell": {"a": 6.281, "b": 10.658, "c": 13.931}, "sites": [["Cs", "8i", 0, 0, 0.3388], ["Pd", "4a", 0, 0, 0], ["Pd", "8e", 0.25, 0.25, 0], ["S", "16m", 0, 0.1681, 0.1096]], "relaxed_in": "r²SCAN+rVV10", "starting_structure": "a measured one from the Crystallography Open Database"}, "ground_state": {"method": "r²SCAN+rVV10", "program": "dft", "energy_above_hull_meV_per_atom": 0, "magnetic_order": "none"}, "notes_on_the_results": {"notes": ["By symmetry, the optical modes are 3Ag + B1g + 2B2g + 3B3g, seen in Raman spectra alone; 4B1u + 5B2u + 4B3u, seen in infrared spectra alone; and 2Au, seen in neither.", "The second strongest line, at 297 cm⁻¹, is 92% as strong as the strongest, so a small error could make them change places.", "The Born charges, as means over directions and each element's atoms, are 1.48 for Cs, 0.51 for Pd and −1.12 for S. A line's dipole needn't follow from the mean Born charges, since their principal values run from −0.40 to 1.50 for Pd.", "The remaining notes are on the crystal's structure and ground state.", "The crystal's relaxation began in space group C2/m with 9 atoms in the primitive cell, and ended within 0.03 Å of the higher symmetry of space group Fmmm."]}, "run_times": {"this_property": ["r²SCAN+rVV10 finite-difference Γ-point phonons with their ground state (9 atoms, 63 k-points): 10 min on 16 vCPUs (AMD EPYC).", "r²SCAN DFPT permittivity and Born charges with their ground state (9 atoms, 63 k-points, 192-point k-mesh for the field's response in a reduced basis, 1,296-point k-mesh for the sum of the electric susceptibility): 3.2 min on 16 vCPUs (AMD EPYC).", "Together these used 3.6 vCPU-hours."]}}